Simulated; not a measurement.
{"formula": "Sr8Pt2Au", "space_group": "C2/m", "property": "electric field gradients and quadrupole couplings", "method": {"name": "r²SCAN", "program": "dft", "known_error": "These runs use's own PAW data, which differ from the ground state's."}, "notes": ["The gradients are for atoms at rest. Vzz is the tensor's principal value of largest size. A coupling is the size of eQVzz/h, for the isotope's tabulated quadrupole moment Q (Stone, IAEA, INDC(NDS)-0833, 2021). A site's number counts its element's sites in the structure's order.", "Spin–orbit coupling is left out, which can move the gradients at and beside Pt and Au. In our tests it moved some heavy elements' by next to nothing, and Bi's in Bi₂Se₃ by over half.", "We haven't compared a gradient at Pt with measurement, so the known error doesn't cover it."], "caution": "Some of these results are doubtful; see the notes after them.", "values": {"sites": {"Sr1": {"Vzz_1e21_V_per_m2": -7.14, "asymmetry": 0.06, "isotope": "87Sr", "quadrupole_coupling_size_MHz": 52.6, "highest_NQR_line_MHz": 8.77}, "Sr2": {"Vzz_1e21_V_per_m2": -3.58, "asymmetry": 0.79, "isotope": "87Sr", "quadrupole_coupling_size_MHz": 26.4, "highest_NQR_line_MHz": 4.17}, "Sr3": {"Vzz_1e21_V_per_m2": 5.1, "asymmetry": 0.66, "isotope": "87Sr", "quadrupole_coupling_size_MHz": 37.6, "highest_NQR_line_MHz": 6.05}, "Pt": {"Vzz_1e21_V_per_m2": -7.21, "asymmetry": 0.02}, "Au": {"Vzz_1e21_V_per_m2": -8.62, "asymmetry": 0.55, "Vzz_axis": "along b", "isotope": "197Au", "quadrupole_coupling_size_MHz": 114, "highest_NQR_line_MHz": 59.8}}}, "structure": {"cell": {"a": 13.238, "b": 9.5, "c": 7.491, "beta": 107.1}, "sites": [["Sr", "4i", 0.1414, 0, 0.7454], ["Sr", "4i", 0.4256, 0, 0.2453], ["Sr", "8j", 0.1504, 0.209, 0.2678], ["Pt", "4i", 0.3098, 0, 0.5421], ["Au", "2a", 0, 0, 0]], "relaxed_in": "r²SCAN", "starting_structure": "a calculated one from the Alexandria database"}, "ground_state": {"method": "r²SCAN", "program": "dft", "energy_above_hull_meV_per_atom": 34, "magnetic_order": "none"}, "notes_on_the_results": {"notes": ["By Löwdin's projections in the DFT code, Au's d orbitals hold 9.67 electrons, and dxy + dx²−y² − (dxz + dyz)/2 − dz² is −0.02, with z along the axis of Vzz. These counts move charge from anions to cations, so they compare only between sites with like neighbours, and to about 0.03 electron. A positive imbalance makes Vzz more positive, but uneven p orbitals, which aren't counted, often outweigh it.", "The gradient at Pt is what is left of large parts that cancel.", "The gradient at Au is less sure than the known error says. Those of linear gold(I) were 11 to 38% too small, and those of square-planar gold(III) up to 1.9 mm/s off, most of all where the measured one is near zero.", "At Sr1, Sr2, Sr3 and Pt, a coarser mesh of k-points may change the gradient by up to a quarter, or by 0.04 × 10²¹ V/m² where it is small."]}, "run_times": {"this_property": ["r²SCAN single point with electric field gradients (11 atoms, 441 k-points): 3.0 min on 4 vCPUs (Intel Xeon).", "r²SCAN single point with electric field gradients on a coarser k-mesh as a check (11 atoms, 196 k-points): 57 s on 4 vCPUs (Intel Xeon).", "r²SCAN single point (11 atoms, 196 k-points): 27 s on 16 vCPUs (Intel Xeon).", "Together these used 23 vCPU-minutes."]}}